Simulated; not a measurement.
{"formula": "K2PtCl6", "space_group": "Fm-3m", "property": "point defect", "of": {"defect": "interstitial Li"}, "method": {"name": "r²SCAN+rVV10 supercell at one k-point, searched from several starting structures in PBEsol, corrected for its size, and set against HSE06's band edges", "program": "VASP 6.6.1, with our DFT code for the band edges and the permittivity, and pydefect 0.10.1 for the correction"}, "notes": ["Charges from +1 to −3 were calculated, in a supercell of 54 atoms whose images lie 11.8 Å apart. There, at one mean-value k-point, away from Γ, VASP relaxed eleven defect structures with PBEsol, and then, with r²SCAN+rVV10, the best at each charge that the defect held. A relaxation stops, often at its first step in the second functional, once it is predicted to gain under 4 meV more in the first or 8 meV in the second, and that gain is counted. One that runs out of steps may have up to 50 meV left. The size correction (after Kumagai and Oba) uses a static permittivity of 6.7.", "Only its likeliest places were calculated, so a lower one may have been missed. Only the nearest neighbours are listed, so longer bonds may be left out. In such a compound of Pt, HSE06's gap may be too wide as well as too narrow, and the levels' depths err with it. The edges' error also passes into the formation energies of charged states, and of those with a shallow or localised carrier.", "The remaining notes are on the crystal's structure and ground state.", "In our tests on compounds of Rh, Ir, Pd, Pt or Au with oxygen or a halogen, the gap in r²SCAN+rVV10 was typically 30 to 50% narrower than HSE06's, which may itself be too wide.", "With spin–orbit coupling a gap in r²SCAN+rVV10 is usually too narrow, so it needn't be nearer the real one than the gap without."], "values": {"host_band_gap_eV": 3.07, "stable_charges": [1, 0], "further_charges_may_be_stable": true, "transition_levels": [{"charges": "+1/0", "above_valence_band_eV": 2.14, "below_conduction_band_eV": 0.92, "kind": "electron localised at the defect"}], "formation_energy_with_fermi_level_at_valence_band_top_eV": {"+1": -1.21, "0": 0.93}, "formation_energy_with_fermi_level_in_mid_gap_eV": 0.32, "growth_for_these_energies": {"chemical_potentials_from_elements_at_0_K_eV": {"Li": -3.12}, "in_equilibrium_with": ["elemental Pt", "solid KCl from the Materials Project", "solid LiCl from the Materials Project"]}, "unpaired_electrons": {"+1": 0, "0": 1}, "capture_of_a_carrier": {"charge_before": 0, "captures": "hole", "zero_phonon_line_eV": 2.14, "relaxation_energy_eV": 0.87, "mean_phonon_energy_meV": 30, "huang_rhys_factor": 29.2, "classical_barrier_to_nonradiative_capture_eV": 0.46, "emission_peak_if_radiative_eV": 1.27, "emission_width_at_300_K_eV": 0.53}}, "structure": {"cell": {"a": 9.661}, "sites": [["K", "8c", 0.25, 0.25, 0.25], ["Pt", "4a", 0, 0, 0], ["Cl", "24e", 0.2407, 0, 0]], "relaxed_in": "r²SCAN+rVV10", "starting_structure": "a measured one from the Crystallography Open Database"}, "ground_state": {"method": "r²SCAN+rVV10", "program": "our DFT code", "energy_above_hull_meV_per_atom": 0, "magnetic_order": "none"}, "notes_on_the_results": {"notes": ["Aligned by the mean electrostatic potential, HSE06's valence-band top lies 0.73 eV below r²SCAN+rVV10's, and its conduction-band bottom 0.40 eV above r²SCAN+rVV10's, whose gap is 1.93 eV with the supercell's settings. These values leave out spin–orbit coupling, which narrows the ground state's gap by 0.13 eV. Unless it is said below, a deep level stays put while those edges move, so its depth changes by that edge's shift.", "At the level (+1/0) the electron is localised on and around one Pt (one with 6 Cl neighbours). Its energy is taken from the orbital that it fills, in the distorted cell with that orbital empty, since r²SCAN would spread it out, and moves with the conduction-band bottom from r²SCAN to HSE06. It isn't known whether the defect can turn negative, since no starting structure put a second electron into the first one's distortion.", "At a charge of +1, it has 6 Cl at 2.45 to 2.52 Å. At a charge of 0 the defect has the localised electron. 50% of its orbital is on one Pt, with 34% in all on two Cl nearby. The Pt's 6 bonds to Cl, of 2.30 to 2.34 Å, lengthen by between 0.00 and 0.27 Å.", "By these energies the crystal can't form from Cl₂ at 1000 K and 1 bar (−1.20 eV for Cl), so the growth that needs the least of that gas is taken, whether or not it is the best. From its element at 0 K, whatever else that would form, it costs 3.12 eV less.", "At a charge of 0 the defect can capture a hole from the valence-band top, which frees 2.14 eV. The atoms then move, by 3.6 amu^½ Å in mass-weighted distance, and give 0.87 eV to phonons, so the emission peaks at 1.27 eV. Of that relaxation, 0.18 eV is the correction for the cell's size, mostly for the ions' polarisation beyond it. The motion and its forces are only those within the cell. By the forces that set off that motion, the phonons' mean energy is 30 meV, and so the Huang–Rhys factor is 29. That makes the band 0.38 eV wide at half its height in the cold, and 0.53 eV at 300 K. The two states' parabolas cross 0.46 eV up, which is the classical barrier to capture without light. Any error in HSE06's gap passes into these energies. Stiff modes rule the phonons' mean energy, so the Huang–Rhys factor is a lower bound. The hole is taken from its band's edge, though by this method it first traps itself in this crystal, by perhaps 0.23 eV, which would lower the zero-phonon line by as much. In our tests in GaN, this method's emission peaks were 0.15 to 0.9 eV too low.", "By this method an electron also traps itself in the perfect crystal, by 0.26 eV, so no more than the rest of its depth binds it to the defect.", "With the Fermi level less than 1.21 eV above the valence-band top its energy is below zero, so it would form until it had pushed the Fermi level back.", "The remaining notes are on the crystal's structure and ground state.", "An estimate puts this formula's other structure higher. It rests on a stored DFT result in our DFT code's r²SCAN, shifted by a fit to the scale of our DFT code's r²SCAN+rVV10. Only the shift depends on a structure that a learned potential relaxed."], "on_the_method": {"known_error": "This sort of defect wasn't checked systematically, but donors' levels deeper than 0.1 eV were 0.4 eV from measured ones on average, and anion vacancies' 0.6 eV; formation energies were 0.5 eV off for Schottky and Frenkel pairs, nearly all in halides, and a like calculation of neutral oxygen vacancies was 0.8 eV off."}}, "run_times": {"this_property": ["Our DFT code, r²SCAN single point, 2 runs (9 atoms): 4 s (4×4×4 k-mesh) and 6 s (6×6×6 k-mesh) on 4 vCPUs (AMD EPYC).", "Our DFT code, r²SCAN single point with band energies, 2 runs (9 atoms, 4×4×4 k-mesh): 5 s (bands at 20 k-points) and 6 s (bands at 3 k-points) on 4 vCPUs (AMD EPYC).", "Our DFT code, HSE06 single point (9 atoms, 4×4×4 k-mesh): 14 s on 16 vCPUs (Intel Xeon).", "Our DFT code, r²SCAN single point with band energies (9 atoms, 5×5×5 k-mesh, bands at 4 k-points): 5 s on 4 vCPUs (Intel Xeon).", "Our DFT code, r²SCAN DFPT Γ-point phonons, permittivity and Born charges with their ground state (9 atoms, 4×4×4 k-mesh, further k-points of its own for the field's response): 19 s on 16 vCPUs (Intel Xeon).", "pydefect, finite-size charge corrections, 17 runs: 2 to 3 s each on 4 vCPUs, summing to 42 s.", "Its runs, timed or not, include those on the perfect crystal, and any on an element, but not those behind its hull of competing phases."]}}